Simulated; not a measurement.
{"material": "amorphous Si₆₅Al₃₀B₅ oxynitride with 56% N", "family": "silicate glasses and oxynitrides", "design": {"base": "Si", "second": "B", "second_percent": 5, "third": "Al", "third_percent": 30, "fourth": null, "fourth_percent": 0, "nitrogen": 56}, "nominal_atomic_percent": {"Al": 12.37, "B": 2.06, "N": 32.91, "O": 25.86, "Si": 26.8}, "method": "The learned potential PET-MAD-S 1.6 cooled 6 melts of about 97 atoms (starting temperature 3900 to 4400 K) at 110 to 120 K/ps, with its pressure corrected to DFT's, to 45% of their starting temperature, and then to 300 K in a few ps. r²SCAN+rVV10 then relaxed each glass's atoms and volume at 0 K. Springs kept the hot anions from pairing. So fast a quench leaves more disorder than a real glass has, and the composition may really crystallise or unmix. VASP then calculated the cells in r²SCAN+rVV10 at one k-point, without spin. A cell counts as relaxed if no force is over 0.15 eV/Å. A learned potential proposes how the ions follow a strain or a field, and directions in which it slides are pinned. That can leave one cell's modulus a fifth too high. The moduli are Voigt's averages, an upper bound. Neighbours are counted within 1.32 times the cation's usual distance to its three nearest anions, and their means are over the cations. The mean bond length averages each kind of bond's median. The formation energy is from the elements' crystals and molecules, whose runs had their own cutoff and k-meshes, with no correction. The electrons' responses are plain r²SCAN's. The spectrum is of independent electrons on a finer mesh, with the empty bands raised by HSE06's shift. Tauc's line is fitted where α is 30,000 to 200,000 per cm, and no gap is given where it ends well below the cells' lowest transitions. The index is at 633 nm, from ε∞ in a finite field, with that spectrum's dispersion.", "check_against_measurements": {"summary": "Against measurements on dense films and bulk glasses of oxides and oxynitrides, this method's mean error, and its root-mean-square error in a change, were: density 1% low and 5% (45 cases); Young's modulus 18% low and 21% (29 cases); index 1% high and 3% (34 cases); dielectric constant κ 3% low and 37% (76 cases); Tauc gap 13% low and 23% (31 cases, and 1 with no value). Over amorphous materials of all sorts, they were 1% high and 2% for 50 bond lengths, and 1% high and 13% for 53 coordination numbers. No formation energy or thermal conductivity was compared.", "properties": {"density": {"bar": "met", "least_change_taken_as_resolved": "12%"}, "Young's modulus": {"bar": "missed, with an error in a change of 21% (23% among films), against a bar of 11% and 64% for predicting no change", "least_change_taken_as_resolved": "26%"}, "refractive index": {"bar": "missed, with an error in a change of 4.1% among films, against a bar of 3.5% and 19% for predicting no change", "least_change_taken_as_resolved": "7%"}, "dielectric constant κ": {"bar": "missed, with an error in a change of 37% (45% among films), against a bar of 15% and 90% for predicting no change", "least_change_taken_as_resolved": "45%"}, "Tauc gap": {"bar": "missed, with an error in a change of 23%, against a bar of 9% and 39% for predicting no change", "least_change_taken_as_resolved": "26%"}, "mean bond length": {"bar": "missed, with an error in a change of 2.7% among films, against a bar of 2% and 22% for predicting no change", "least_change_taken_as_resolved": "4%"}, "mean coordination number": {"bar": "missed, with an error in a change of 13% (15% among films), against a bar of 10% and 69% for predicting no change", "least_change_taken_as_resolved": "17%"}}}, "density_g_per_cm3": {"mean": 2.91, "standard_error": 0.048, "cells": 6}, "youngs_modulus_gpa": {"mean": 186.483, "standard_error": 8.364, "cells": 6}, "refractive_index": {"mean": 1.837, "standard_error": 0.018, "cells": 4}, "static_dielectric_constant": {"mean": 7.807, "standard_error": 0.414, "cells": 4}, "tauc_gap_ev": {"mean": 5.086, "standard_error": 0.063, "cells": 4}, "mean_coordination": {"mean": 4.058, "standard_error": 0.014, "cells": 6}, "mean_bond_length_angstrom": {"mean": 1.745, "standard_error": 0.004, "cells": 6}, "formation_energy_ev_per_atom": {"mean": -1.881, "standard_error": 0.009, "cells": 6}, "reuss_lower_bound_on_youngs_modulus_gpa": 180.196, "neighbours": {"Al": {"N": {"number": 2.528, "median_distance_angstrom": 1.884}, "O": {"number": 1.847, "median_distance_angstrom": 1.842}}, "B": {"N": {"number": 2.417, "median_distance_angstrom": 1.449}, "O": {"number": 0.5, "median_distance_angstrom": 1.397}}, "N": {"Al": {"number": 0.948, "median_distance_angstrom": 1.884}, "B": {"number": 0.151, "median_distance_angstrom": 1.449}, "Si": {"number": 2.094, "median_distance_angstrom": 1.732}}, "O": {"Al": {"number": 0.887, "median_distance_angstrom": 1.842}, "B": {"number": 0.04, "median_distance_angstrom": 1.397}, "Si": {"number": 1.48, "median_distance_angstrom": 1.644}}, "Si": {"N": {"number": 2.577, "median_distance_angstrom": 1.732}, "O": {"number": 1.423, "median_distance_angstrom": 1.644}}}, "spectrum": {"note": "Near and below the gap it includes the defect states that so fast a quench leaves.", "photon_energy_ev": [4.1, 4.6, 5.1, 5.6, 6.1, 6.6, 7.1, 7.6, 8.1], "epsilon_2": [0.0, 0.012, 0.052, 0.169, 0.365, 0.668, 1.127, 1.509, 2.117]}, "notes_on_the_results": {"remarks": ["HSE06's highest filled and lowest empty levels at Γ, which may be a defect's, lie 4.51, 4.75, 4.49, 4.33 eV apart in the cells. It puts the six levels on each side of the gap 0.93 eV further apart, on average, than r²SCAN does.", "Tauc's line is fitted to the cells' mean r²SCAN spectrum of independent electrons, raised by that much, where α is 30,000 to 200,000 cm⁻¹. α first reaches 10,000 cm⁻¹ at 5.20 eV and 100,000 cm⁻¹ at 6.60 eV.", "The cells' own indices are 1.865, 1.862, 1.828, 1.789, and those cells' mean density is 2.893 g/cm³."]}, "run_times": ["melt and quench on the learned potential PET-MAD-S 1.6 (with VASP's single points, to correct its pressure), 6 runs (97 atoms): 6,031 to 6,900 s each on 4 vCPUs (AMD EPYC).", "r²SCAN+rVV10 relaxation in VASP, 6 runs (97 atoms): 183 to 327 s each on 16 vCPUs (AMD EPYC, Intel Xeon).", "r²SCAN response to a field in VASP, 4 runs (97 atoms): 406 to 1,030 s each on 16 vCPUs (AMD EPYC, Intel Xeon).", "r²SCAN+rVV10 force constants in VASP, 4 runs (97 atoms): 385 to 443 s each on 16 vCPUs (AMD EPYC, Intel Xeon).", "r²SCAN+rVV10 elastic constants in VASP, 6 runs (97 atoms): 520 to 771 s each on 16 vCPUs (AMD EPYC, Intel Xeon).", "HSE06 levels in VASP, 4 runs (97 atoms): 90 to 120 s each on 16 vCPUs (AMD EPYC, Intel Xeon).", "r²SCAN optical spectrum in VASP, 4 runs (97 atoms): 283 to 428 s each on 16 vCPUs (AMD EPYC, Intel Xeon)."]}